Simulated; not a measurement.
{"formula": "BaAg2HfS4", "space_group": "I222", "property": "dielectric response", "method": {"name": "r²SCAN perturbation theory for the field, and r²SCAN+rVV10 finite displacements for the vibrations, at 0 K", "program": "dft", "known_error": "In our tests against measurements, in r²SCAN, electronic permittivities over 5, in transition metals' compounds, were typically 16% too high (12 crystals), and static ones under 20 in those compounds were 13% off (10, mostly measured at room temperature)."}, "notes": ["In our tests on crystals that have gaps under 1.5 eV and no Pb or Bi, the electronic permittivity was up to 40% off.", "The indices and the reflectance, at normal incidence, hold well below the gap and above the vibrations, and the polarisability is by Clausius and Mossotti's relation. A single permittivity is a mean over directions, and the single index and the reflectance follow from the mean electronic permittivity. The principal indices are listed lowest first, and the birefringence is their spread.", "Tensors have x along a and y in the plane of a and b, and a Born tensor is that of the atom at its site's listed position, with a row for each direction of the field.", "The listed frequencies are harmonic, at Γ and transverse, with each degenerate set given once. Stability away from Γ wasn't calculated.", "The static permittivity is for a cell that keeps its shape, so it leaves out any part from a piezoelectric strain.", "The values leave out spin–orbit coupling.", "The remaining notes are on the crystal's structure and ground state.", "r²SCAN+rVV10 puts Cu's and Ag's filled d levels too high, so such a compound's gap is typically 0.6 to 1.1 eV too narrow, and can close."], "values": {"static_permittivity": 12.1, "electronic_permittivity": 6.13, "ionic_permittivity": 5.97, "refractive_index": 2.48, "principal_refractive_indices": [2.421, 2.489, 2.514], "birefringence": 0.093, "reflectance_below_the_gap": 0.18, "electronic_polarisability_Å3_per_formula_unit": 29.7, "static_permittivity_tensor": [[10.8, 0, 0], [0, 14.3, 0], [0, 0, 11.2]], "electronic_permittivity_tensor": [[6.32, 0, 0], [0, 6.2, 0], [0, 0, 5.86]], "born_charges_e": [{"site": "Ag", "mean": 0.96, "tensor": [[1.06, -0.1, 0], [-0.13, 1.19, 0], [0, 0, 0.64]]}, {"site": "Ba", "mean": 2.8, "tensor": [[2.34, 0, 0], [0, 2.98, 0], [0, 0, 3.08]]}, {"site": "Hf", "mean": 3.48, "tensor": [[3.67, 0, 0], [0, 2.94, 0], [0, 0, 3.82]]}, {"site": "S", "mean": -2.05, "tensor": [[-2.03, 0.79, 0.43], [0.6, -2.07, -0.67], [0.35, -0.66, -2.04]]}], "infrared_active_frequencies_cm-1": [45, 46, 55, 57, 70, 87, 99, 104, 139, 148, 171, 255, 272, 275, 340, 346, 349], "permittivity_that_each_adds": [0.0, 0.27, 1.08, 0.62, 0.84, 0.0, 0.0, 0.56, 0.33, 0.27, 0.61, 0.03, 0.24, 0.22, 0.31, 0.29, 0.3], "other_optical_frequencies_cm-1": [86, 155, 221, 366], "highest_polar_longitudinal_frequency_cm-1": 377}, "structure": {"cell": {"a": 6.613, "b": 7.233, "c": 8.242}, "sites": [["Ag", "4i", 0, 0, 0.3249], ["Ba", "2b", 0.5, 0, 0], ["Hf", "2d", 0, 0.5, 0], ["S", "8k", 0.1981, 0.3025, 0.8292]], "relaxed_in": "r²SCAN+rVV10", "starting_structure": "a calculated one from the Alexandria database"}, "ground_state": {"method": "r²SCAN+rVV10", "program": "dft", "energy_above_hull_meV_per_atom": 72, "magnetic_order": "none"}, "notes_on_the_results": {"notes": ["Of the 5.97 that the ions add to the mean permittivity, 1.08 comes from the vibration at 55 cm⁻¹ (kinetic energy 78% Ag and 14% Hf), 0.84 from that at 70 cm⁻¹ (64% Ba, 15% S and 12% Ag) and 0.62 from that at 57 cm⁻¹ (39% Ag, 34% Ba, 14% Hf and 13% S). The lowest vibration that adds 0.1 or more is at 46 cm⁻¹ (67% Ag, 14% Ba and 11% Hf), and adds 0.27. The polar vibrations' mean frequency, weighted by what each adds and taken over inverse squares, is 79 cm⁻¹.", "The lowest optical vibration's kinetic energy is 62% Ag and 30% Ba, and the highest one's 100% S."]}, "run_times": {"this_property": ["r²SCAN+rVV10 finite-difference Γ-point phonons with their ground state (8 atoms, 96 k-points): 65 s on 16 vCPUs (Intel Xeon).", "r²SCAN DFPT permittivity and Born charges with their ground state (8 atoms, 96 k-points, further k-points of its own for the field's response): 30 s on 16 vCPUs (Intel Xeon).", "Together these used 25 vCPU-minutes."]}}